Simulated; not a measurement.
{"formula": "P4S4", "space_group": "C2/c", "property": "Bader charges", "method": {"name": "r²SCAN+rVV10, with Bader's analysis of the density", "program": "our DFT code", "known_error": "In our tests on over 100 crystals, our DFT code's and VASP's mean charges of an element differed by 0.01 e in the median, and by about 0.3 e at most, in perchlorates, where our DFT code's match a calculation with all the electrons."}, "notes": ["A Bader charge is not an oxidation state: in a salt it's usually smaller, and in an alloy it also counts how the atoms share the space.", "Our own script averages the atoms' charges, and gives any maximum of the density on a bond between two like atoms of a non-metal or metalloid to those atoms.", "The remaining notes are on the crystal's structure and ground state.", "A real form can lie above another if it is made at high pressure or temperature. DFT can also misrank two forms, as r²SCAN puts rutile above anatase, and hcp Co above bcc.", "In a crystal of molecules, the gap in r²SCAN+rVV10 was typically 35 to 45% narrower than by G₀W₀ in our tests."], "values": {"mean_charges_e": {"P": 0.61, "S": -0.61}, "mean_basin_volumes_Å3": {"P": 20.1, "S": 26.2}}, "structure": {"cell": {"a": 9.699, "b": 9.074, "c": 8.647, "beta": 102.92}, "sites": [["P", "8f", 0.001, 0.2011, 0.4363], ["P", "8f", 0.1523, 0.3864, 0.3727], ["S", "4e", 0, 0.05, 0.25], ["S", "4e", 0, 0.5381, 0.25], ["S", "8f", 0.1986, 0.2943, 0.166]], "relaxed_in": "r²SCAN+rVV10", "starting_structure": "a measured one from the Crystallography Open Database"}, "ground_state": {"method": "r²SCAN+rVV10", "program": "our DFT code", "energy_above_hull_meV_per_atom": 24, "magnetic_order": "none"}, "notes_on_the_results": {"notes": ["The remaining notes are on the crystal's structure and ground state.", "The crystal lies 24 meV per atom above another structure of this formula, one built by analogy with a form of PSe, in space group P2_1/c, whose strongest bonds, judged by their lengths, form chains."]}, "run_times": {"this_property": ["Our DFT code, r²SCAN+rVV10 single point with Bader charges (16 atoms, 147 k-points): 14 s on 16 vCPUs (Intel Xeon)."]}}